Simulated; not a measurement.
{"formula": "MnPt", "space_group": "P4/mmm", "property": "dilute substitutional solute", "of": {"solute": "Ti"}, "method": {"name": "r²SCAN supercell, relaxed in a fixed cell and corrected for its strain", "program": "dft", "known_error": "In pure non-magnetic metals, plain r²SCAN missed 22 measured heats of solution by 0.13 eV on average and up to 0.5, 32 changes of volume by 0.6 Å³ and up to 3.8, with transition metals' the worst, and 18 bindings with a vacancy by 0.07 eV and up to 0.2, and all three heats at saturation were 0.3 to 0.7 eV too high; no compound was checked; no magnet was checked in this functional."}, "notes": ["Those differ slightly, which adds to the error of any difference between the runs, and can by itself fail a check.", "One atom of Ti took the place of one of Mn or Pt in an antiferromagnetic supercell of 48 atoms that repeats every 9.3 Å, and the atoms were relaxed in the fixed cell. Each of two unlike sites was calculated.", "No site between the atoms was calculated. Each relaxation kept its starting symmetry, so a lower form with less would have been missed. Zero-point motion and the entropy of vibrations are left out.", "The values leave out spin–orbit coupling.", "The remaining notes are on the crystal's structure and ground state.", "r²SCAN can give a metal moments that are too large, or that the real one lacks, and can choose the wrong order.", "r²SCAN's large moments on Mn made several metals' volumes over 5% too large in our tests."], "structure": {"cell": {"a": 2.834, "c": 3.659}, "sites": [["Mn", "1a", 0, 0, 0], ["Pt", "1d", 0.5, 0.5, 0.5]], "relaxed_in": "r²SCAN", "starting_structure": "a measured one from the Crystallography Open Database"}, "values": {"replaces": "Mn", "heat_of_solution_from_its_element_eV": -1.52, "chemical_potential_of_the_replaced_atom_for_that_heat_from_its_element_eV": -1.23, "heat_of_solution_at_saturation_eV": 0.2, "change_of_volume_Å3_per_solute_atom": 2.6, "solute_moment_μB": 0.6}, "ground_state": {"method": "r²SCAN", "program": "dft", "energy_above_hull_meV_per_atom": 0, "magnetic_order": "antiferromagnetic"}, "notes_on_the_results": {"notes": ["Its heat of solution on Mn is −1.52 eV, counted from ω-Ti (space group P6/mmm, lower in r²SCAN than its usual form), so dissolving it gives off heat. That is for the growth of the host that favours the solute most, with a chemical potential, counted from the element at 0 K, of −1.23 eV for Mn, in equilibrium with solid Mn₃Pt₅ (structure by analogy). It would be 0.50 eV on Pt, in the growth that favours each. At saturation the heat on Mn is 0.20 eV, with chemical potentials, counted from the elements at 0 K, of −0.91 eV for Ti and −0.43 eV for Mn, in equilibrium with solid TiPt from the Materials Project. The higher that is, the less dissolves.", "Relaxing moves the nearest atoms: 8 Pt by 0.01 Å inwards on average; 4 Mn by 0.05 Å outwards on average. By the cell's stress and the host's bulk modulus, each atom of Ti would swell the crystal by 2.6 Å³, or 17% of a mean atom's volume. The Ti has a moment of 0.61 μB. A real solute's may fluctuate or be screened, which this calculation can't show, and its size and heat depend on it."]}, "run_times": {"this_property": ["Choice of a supercell: 3 s on 16 vCPUs (Intel Xeon).", "r²SCAN single point, 3 runs (4 atoms, 2,592 k-points, spin-polarised): 36 to 39 s each on 4 vCPUs (AMD EPYC), summing to 1.9 min.", "r²SCAN single point, 5 runs (48 atoms, spin-polarised): from 52 s (3×3×3 k-mesh) to 5.5 min (216 k-points) on 16 vCPUs (AMD EPYC), summing to 13 min.", "r²SCAN relaxation in a fixed cell, 4 runs (48 atoms, 3×3×3 k-mesh, spin-polarised): from 56 s (3 steps) to 2.3 min (4 steps) on 16 vCPUs (AMD EPYC), summing to 6.1 min.", "r²SCAN single point (48 atoms, 3×3×3 k-mesh, spin-polarised): 2.8 min on 16 vCPUs (AMD EPYC).", "Together these used 6.1 vCPU-hours.", "Its runs, timed or not, include those on the perfect crystal, but not any shared ones behind its elements' energies and its competing phases."]}}